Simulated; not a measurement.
{"formula": "Pt3In8Ga", "space_group": "Pm-3m", "property": "relaxed structure and formation energy", "method": {"name": "r²SCAN", "program": "our DFT code", "known_error": "On alloys and other crystals with few anions or none in our tests, it missed measured formation enthalpies by 0.05 eV per atom and volumes by 1.5% on average. Its competing phases and elements may have used any of our builds. Put on one zero, their energies agreed within 0.13 meV per atom in nine of ten, but about one magnetic run in fifty ended in another state."}, "notes": ["A learned potential took the relaxation's first steps, and DFT finished it. No distortion of lower symmetry was looked for, except any that an order of spins or orbitals brings, so the crystal may be unstable against one.", "The values with spin–orbit coupling rest on a further run, with no atom moved. All the others leave it out. In our tests on six compounds, our DFT code and VASP differed by 0.01 eV per atom on average in the coupling's effect on the formation energy.", "The hull is built from a list of measured and predicted phases of these elements, in the same method. Most of those were relaxed by a learned potential and then loosely by DFT, which in a few left the potential's cell as it was.", "In our tests the cohesive energies of 22 transition metals missed by 0.4 eV per atom on average, and a compound carries its elements' errors in proportion.", "The states at the Fermi level are averaged over about 0.1 eV.", "The formation energy is relative to fcc Pt, tetragonal In and α-Ga.", "Our list of phases has no other structure of this formula, so none was compared."], "values": {"formation_energy_eV_per_atom": -0.477, "energy_above_hull_meV_per_atom": 0, "cohesive_energy_eV_per_atom": 3.73, "band_gap_eV": 0.0, "states_at_fermi_level_per_eV_per_atom": 0.34, "unenhanced_sommerfeld_coefficient_mJ_per_K2_per_mol_of_atoms": 0.81, "density_g_per_cm3": 9.75, "volume_Å3_per_atom": 22.33, "magnetic_order": "none", "formation_energy_with_spin_orbit_eV_per_atom": -0.464, "band_gap_with_spin_orbit_eV": 0.0, "states_at_fermi_level_with_spin_orbit_per_eV_per_atom": 0.33, "dimensions_of_bonding": 3, "is_polar": false, "nearest_neighbours_Å": {"Pt–In": 2.78, "In–Ga": 2.84}, "neighbours": {"Pt": "8 In at 2.78 Å [cube]", "In": "3 Pt at 2.78 Å, 1 Ga at 2.84 Å and 6 In (3 at 3.17 and 3 at 3.28 Å)", "Ga": "8 In at 2.84 Å [cube]"}, "lowest_mixture_of_other_formulas": [{"formula": "PtIn4", "space_group": "R-3m", "share_of_atoms": 0.625, "formation_energy_eV_per_atom": -0.373, "structure_is_from": "our own calculations"}, {"formula": "PtIn2", "space_group": "Fm-3m", "share_of_atoms": 0.25, "formation_energy_eV_per_atom": -0.608, "structure_is_from": "the Materials Project"}, {"formula": "PtGa2", "space_group": "Fm-3m", "share_of_atoms": 0.125, "formation_energy_eV_per_atom": -0.63, "structure_is_from": "the Materials Project"}], "energy_above_that_mixture_meV_per_atom": -14}, "structure": {"cell": {"a": 6.447}, "sites": [["Pt", "3c", 0, 0.5, 0.5], ["In", "8g", 0.2545, 0.2545, 0.2545], ["Ga", "1a", 0, 0, 0]], "relaxed_in": "r²SCAN", "before_relaxation": {"source": "a guess, made by putting other elements into another crystal's structure, and relaxing or resizing it with learned potentials", "space_group": "Pm-3m", "cell": {"a": 6.461}, "sites": [["Pt", "3c", 0, 0.5, 0.5], ["In", "8g", 0.2551, 0.2551, 0.2551], ["Ga", "1a", 0, 0, 0]]}}, "notes_on_the_results": {"notes": ["The relaxed crystal is itself among the listed phases, one built by analogy with a form of Ag₃In₈Ga.", "No moments survive from a start with parallel spins."]}, "run_times": {"relaxation_and_ground_state": ["The learned potential PET-MAD, first guess at the structure, which DFT may not use (12 atoms): 8 s on 4 vCPUs (Intel Xeon).", "Our DFT code, r²SCAN single point, 4 runs (12 atoms): from 8 s (32 k-points, spin-polarised) to 17 s (500 k-points) on 4 vCPUs (AMD EPYC), summing to 46 s.", "Our DFT code, r²SCAN relaxation (12 atoms, 128 k-points, 4 steps): 18 s on 4 vCPUs (AMD EPYC).", "Our DFT code, r²SCAN single point with band energies (12 atoms, 256 k-points, bands at 44 k-points): 25 s on 4 vCPUs (AMD EPYC).", "Our DFT code, r²SCAN single point with density of states (12 atoms, 5×5×5 k-mesh, 10×10×10 k-mesh for the density of states): 17 s on 4 vCPUs (AMD EPYC).", "Our DFT code, r²SCAN+SOC single point with density of states (12 atoms, 5×5×5 k-mesh, 10×10×10 k-mesh for the density of states): 19 s on 16 vCPUs (AMD EPYC).", "Together these used 13 vCPU-minutes."]}}